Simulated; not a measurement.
{"formula": "Na4Pt3O8", "space_group": "R-3m", "property": "spin–orbit splittings at the band edges", "method": {"name": "r²SCAN with spin–orbit coupling", "program": "dft", "known_error": "In our tests on 11 semiconductors with no atom heavier than tellurium, r²SCAN's split-off energies were typically 5% under the measured ones (in Carrier and Wei, arXiv:cond-mat/0403409), while its gaps are usually too narrow, and its spin splittings have had only one test against measurement (Sakano et al., arXiv:1205.3005)."}, "notes": ["The bands, and so the gap, were made self-consistent with spin–orbit coupling, with no atom moved.", "The crystal has an inversion, which with time reversal keeps every level twofold, so no band's spins are split.", "Coordinates of k are in the reciprocal axes of the conventional cell.", "The remaining notes are on the crystal's structure and ground state.", "In our tests on compounds of Rh, Ir, Pd, Pt or Au with oxygen or a halogen, the gap in r²SCAN was typically 30 to 50% narrower than HSE06's, which may itself be too wide."], "values": {"r²SCAN_gap_without_the_coupling_eV": 1.41, "r²SCAN_gap_with_the_coupling_eV": 1.46, "valence_top_at": "zone-boundary point k = (0, 0, 1.5)", "conduction_bottom_at": "near k = (0, 0.42, 1.08)", "valence_spin_splitting_meV": 0, "valence_spin_splitting_coefficient_α_eV_Å": 0, "conduction_spin_splitting_meV": 0, "conduction_spin_splitting_coefficient_α_eV_Å": 0}, "structure": {"cell": {"a": 6.211, "c": 16.969}, "sites": [["Na", "3a", 0, 0, 0], ["Na", "3b", 0, 0, 0.5], ["Na", "6c", 0, 0, 0.3544], ["Pt", "9d", 0.5, 0, 0.5], ["O", "6c", 0, 0, 0.2224], ["O", "18h", 0.1523, 0.8477, 0.1012]], "relaxed_in": "r²SCAN", "starting_structure": "a calculated one from the Alexandria database"}, "ground_state": {"method": "r²SCAN", "program": "dft", "energy_above_hull_meV_per_atom": 42, "magnetic_order": "none"}, "notes_on_the_results": {"notes": ["Without the coupling, neither edge is a threefold level that lies clear of the other bands, so no split-off energy is given."]}, "run_times": {"this_property": ["r²SCAN+SOC single point with band energies (15 atoms, 4×4×4 k-mesh, with a search for the band edges over many further k-points): 16 s on 16 vCPUs (Intel Xeon)."]}}